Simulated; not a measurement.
{"material": "amorphous As₂₀Sb₁₁Te₆₉", "nominal_atomic_percent": {"As": 20.0, "Sb": 11.0, "Te": 69.0}, "how_its_cells_were_made": "A learned potential (a NEP) cooled 6 melts of about 100 atoms (starting temperature 1200 K) at 0.7 K/ps, under 0.3 GPa, and another, PET-MAD, annealed them. VASP, in r²SCAN+rVV10 without spin, then relaxed each glass's atoms and volume at 0 K. The melts were cooled under a load, which was chosen to bring six trial glasses near their measured densities. So fast a quench leaves more disorder than a real glass has, and the composition may really crystallise or unmix.", "cell": "Number 4 of 6. One cell's values scatter about the glass's.", "atoms_in_the_cell": {"As": 21, "Sb": 11, "Te": 71}, "structure": {"method": "A learned potential's quench, last relaxed in r²SCAN+rVV10 by our DFT code.", "cubic_cell_side_angstrom": 15.202, "positions_angstrom": {"As": [[11.93, 11.43, 2.11], [0.42, 14.41, 0.89], [4.56, 6.44, 4.51], [10.8, 10.68, 5.52], [13.38, 7.28, 14.63], [10.69, 3.34, 10.93], [2.55, 13.5, 1.98], [13.42, 2.42, 8.54], [0.21, 8.74, 14.08], [2.62, 7.77, 1.26], [6.07, 9.25, 2.2], [4.5, 10.91, 3.14], [5.16, 10.41, 5.49], [13.8, 8.56, 8.59], [12.97, 11.67, 6.36], [12.86, 11.56, 15.0], [0.67, 9.01, 9.96], [0.48, 4.85, 15.04], [9.6, 8.13, 13.89], [13.01, 13.99, 14.99], [7.57, 1.09, 2.55]], "Sb": [[8.09, 6.68, 9.9], [3.87, 6.41, 7.81], [3.25, 14.65, 10.04], [1.94, 0.46, 5.25], [10.4, 13.8, 11.87], [5.85, 3.89, 4.8], [7.52, 1.35, 10.8], [4.94, 8.3, 13.02], [10.43, 3.2, 4.2], [8.24, 4.44, 14.17], [3.55, 13.37, 5.95]], "Te": [[10.5, 8.0, 9.06], [13.77, 9.68, 2.83], [14.98, 1.33, 2.24], [9.93, 6.16, 5.83], [6.16, 4.0, 7.68], [12.86, 2.22, 14.24], [5.45, 0.02, 8.13], [1.11, 13.13, 12.57], [4.45, 5.96, 1.94], [0.4, 6.52, 2.04], [6.26, 4.6, 12.15], [5.26, 1.94, 13.11], [13.08, 13.57, 3.23], [8.2, 10.75, 2.43], [11.59, 4.47, 0.2], [0.73, 2.99, 9.02], [12.38, 4.81, 8.8], [9.51, 1.76, 12.84], [8.94, 4.45, 7.96], [13.58, 14.42, 12.5], [11.24, 8.36, 0.71], [0.02, 8.57, 6.38], [4.95, 10.49, 14.87], [10.49, 10.99, 11.31], [6.63, 12.7, 8.4], [10.9, 14.9, 4.37], [7.08, 9.32, 11.33], [7.55, 7.16, 15.15], [9.15, 9.96, 7.47], [6.58, 8.19, 4.77], [2.83, 5.3, 14.13], [3.99, 12.27, 12.79], [13.59, 2.43, 5.85], [4.45, 14.66, 14.65], [12.06, 8.45, 4.99], [8.63, 10.64, 13.38], [3.23, 2.98, 6.16], [9.67, 13.52, 8.2], [12.3, 14.09, 7.04], [7.9, 1.34, 5.15], [7.25, 13.38, 2.33], [3.68, 0.45, 2.93], [10.29, 13.33, 14.71], [14.58, 5.03, 5.85], [2.52, 8.98, 7.55], [14.23, 9.99, 12.06], [0.75, 6.45, 10.51], [12.58, 7.64, 12.13], [6.12, 8.11, 8.05], [1.66, 4.65, 4.3], [8.45, 5.2, 3.56], [10.08, 5.67, 12.11], [6.51, 3.34, 1.58], [12.61, 4.6, 2.76], [9.47, 1.06, 8.52], [10.14, 1.32, 1.93], [2.05, 12.41, 8.09], [2.51, 9.18, 3.5], [1.31, 12.73, 4.19], [13.17, 3.42, 11.79], [7.51, 13.83, 11.58], [13.14, 11.13, 8.91], [1.78, 2.86, 0.92], [0.99, 0.09, 8.57], [3.46, 6.06, 10.59], [3.28, 9.86, 11.33], [7.31, 11.92, 5.7], [0.22, 10.78, 0.54], [1.51, 0.38, 13.99], [7.24, 13.93, 14.77], [3.11, 2.1, 11.34]]}}, "density": {"method": "The volume that VASP's r²SCAN+rVV10 gave after the learned potential's quench.", "known_error": "It was about 4% under the measured density in 32 chalcogenide glasses and films.", "g_per_cm3": 5.66}, "thermal_conductivity": {"method": "Calculated by the harmonic theory of Allen and Feldman, in r²SCAN+rVV10 without spin, by our plane-wave PAW DFT code. That relaxed the cell's atoms again at its volume, to 0.003 eV/Å, and found its force constants by perturbation theory, at 300 eV and Γ. They were interpolated to 4×4×4 wavevectors. The long-ranged forces of the Born charges are left out in this cell, and the levels there are smeared by 0.05 eV. A mode's diffusivity sums its couplings to the others by the heat flux, and we gave that sum's delta function a Gaussian's standard deviation of 0.27 meV, which is four spacings of the lower half of the modes. The modes have Bose–Einstein statistics, and the structure is frozen at every temperature. Anharmonicity, the long free paths of sound waves, any electrons' heat and a film's interfaces are left out.", "known_error": "It usually reads low, and it failed its check on changes. For about 35 chalcogenide glasses and films at room temperature, it gave a median of about 0.75 of the measured value, and 0.6 to 1.15 for eight in ten. Most bulk selenides read about 0.7, as did Ge₂Sb₂Te₅, the best-measured film, while one laboratory's films and two Te-rich glasses mostly read high. It followed the changes among bulk Ge–Ga–Se glasses, but among like tellurides it did worse than assuming none. Other temperatures are unchecked, and many such glasses soften or crystallise below 600 K.", "at_300_k_w_per_m_k": 0.146, "along_x_y_and_z_at_300_k_w_per_m_k": [0.146, 0.144, 0.146], "by_temperature_w_per_m_k": {"100 K": 0.137, "150 K": 0.142, "200 K": 0.144, "250 K": 0.145, "300 K": 0.146, "400 K": 0.146, "500 K": 0.146, "600 K": 0.146}, "notes_on_the_results": {"cautions": ["Its response to a field was very uneven, or off by over 10% by the program's estimate, so it was run again without the field."]}}, "run_times": ["r²SCAN+rVV10 relaxation, perturbation theory with a field and Allen–Feldman sums in our DFT code (103 atoms): 3,521 s on 16 vCPUs (AMD EPYC).", "r²SCAN+rVV10 relaxation, perturbation theory and Allen–Feldman sums in our DFT code (103 atoms): 3,367 s on 16 vCPUs (AMD EPYC)."]}